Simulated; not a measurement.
{"property": "how strain changes a point defect's energies", "host": "B2 NiAl", "formula": "NiAl", "defect": "Cd on a site of Ni", "symbol": "Cd_Ni", "method": "Plane-wave PAW DFT, in a supercell of 128 sites with 6×6×6 k-points, Methfessel–Paxton smearing of 0.2 eV and the defect's own symmetry, at 0 K and without vibrations, dispersion or spin–orbit coupling. It started on that site and was rattled and relaxed, and no other site was searched. PBEsol relaxed the atoms to 0.005 eV/Å without strain, and to 0.01 at each strain of the series. r²SCAN and RPBE each moved the atoms again, without strain. Each method has its own lattice and elastic constants, and its cutoff's middle is 390 eV in PBEsol, 570 eV in r²SCAN and 390 eV in RPBE. Each relaxed cell was searched for lower electronic states of that symmetry. A strained one starts from the unstrained structure and magnetic order, so another form may come lower under strain. Dipoles come from the stress less the perfect supercell's, averaged over the defect's own symmetry.", "known_error": "On about 4×4×4 k-points the main method (PBEsol, or RPBE in Fe, Co and Ni) missed 63 measured volumes of solutes and vacancies in elemental metals by just over 25% of their mean size on average, with every clear sign right, which narrowly fails a mark that was set beforehand. It was worst in iron and for both vacancies that were checked, whose contractions came out about twice the measured ones. No compound was checked. The series' departures from straight lines depend on the k-mesh, and are unsure.", "definitions": "Strain and stress are positive in tension. The conventional cell's a lies along x and its b in the plane of x and y, and tensors are listed as xx, yy, zz, yz, xz and xy. The elastic dipole is minus the formation energy's slope in the strain, with the atoms' chemical potentials fixed. The relaxation volume is that energy's slope in the pressure, where 1 Å³ is 6.24 meV/GPa. It's the crystal's change of volume at a fixed number of sites. An atom's listed neighbours are only its nearest, and may leave out bonds that are over about a tenth longer. Under biaxial strain the crystal is a film on the named plane with a free face, and under uniaxial stress a bar along the named direction with free sides, both by linear elasticity.", "notes": [], "host_crystal": {"space_group": "Pm-3m", "a_b_c_Å": {"PBEsol": [2.862, 2.862, 2.862], "r²SCAN": [2.864, 2.864, 2.864], "RPBE": [2.916, 2.916, 2.916]}, "volume_per_atom_Å3": {"PBEsol": 11.72, "r²SCAN": 11.74, "RPBE": 12.4}, "bulk_modulus_GPa": {"PBEsol": 173, "r²SCAN": 176, "RPBE": 149}, "elastic_constants_in_PBEsol_GPa": {"C11": 225, "C12": 147, "C44": 128}}, "structure_in_PBEsol": {"point_group_within_0.04_Å": "m-3m", "in_words": "One Cd has 8 Al at 2.63 Å and 6 Ni at 2.86 Å, and lies on a site of Ni, which in the perfect crystal has 8 neighbours at a mean 2.48 Å.", "nearest_atoms_Å": ["Cd 0.00 0.00 0.00", "Al 1.52 1.52 1.52", "Al -1.52 1.52 1.52", "Al 1.52 1.52 -1.52", "Al -1.52 1.52 -1.52", "Al -1.52 -1.52 1.52", "Al 1.52 -1.52 1.52", "Al -1.52 -1.52 -1.52", "Al 1.52 -1.52 -1.52", "Ni 0.00 0.00 2.86", "Ni 2.86 0.00 0.00", "Ni -2.86 0.00 0.00", "Ni 0.00 0.00 -2.86", "Ni 0.00 2.86 0.00", "Ni 0.00 -2.86 0.00"]}, "Bader_charges_and_volumes_in_PBEsol": "Cd -1.07 e and 19.3 Å³; the perfect host's Al +1.74 e and 6.2 Å³; the perfect host's Ni -1.74 e and 17.2 Å³", "elastic_dipole_eV": {"PBEsol": [12.1, 12.1, 12.1, 0.0, 0.0, 0.0], "r²SCAN": [12.7, 12.7, 12.7, 0.0, 0.0, 0.0], "RPBE": [11.5, 11.5, 11.5, 0.0, 0.0, 0.0]}, "relaxation_volume_Å3": {"PBEsol": 11.2, "r²SCAN": 11.5, "RPBE": 12.3}, "slopes_of_the_formation_energy": {"meV_per_%_of_biaxial_strain": {"(0 0 1)": {"PBEsol": -84, "r²SCAN": -92, "RPBE": -79}}, "meV_per_%_of_strain_under_uniaxial_stress": {"[1 0 0]": {"PBEsol": -25, "r²SCAN": -28, "RPBE": -24}}}, "agreement_of_the_methods": "Each of the defect's volumes and slopes has 3 methods. Of the 3 that aren't close to zero, they agree on every sign, and their range is a median 14% of the largest size.", "series_in_PBEsol": {"hydrostatic_pressure": {"volume_change_%": [-1.5, 0.0, 1.5], "pressure_GPa": [2.68, 0.0, -2.5], "defect": {"change_in_formation_energy_meV": [184, 0, -178], "mean_distance_from_Cd_to_its_8_nearest_Al_Å": [2.614, 2.629, 2.643]}}, "biaxial_strain_on_(0 0 1)": {"strain_%": [-2.0, -1.0, 0.0, 1.0, 2.0], "stress_GPa": [-3.42, -1.75, 0.0, 1.86, 3.87], "volume_change_per_unit_strain": 0.69, "defect": {"change_in_formation_energy_meV": [171, 83, 0, -84, -167], "mean_distance_from_Cd_to_its_8_nearest_Al_Å": [2.616, 2.622, 2.629, 2.636, 2.645]}}, "uniaxial_stress_along_[1 0 0]": {"strain_%": [-1.0, 0.0, 1.0], "stress_GPa": [-1.16, 0.0, 1.02], "volume_change_per_unit_strain": 0.21, "defect": {"change_in_formation_energy_meV": [25, 0, -26], "mean_distance_from_Cd_to_its_8_nearest_Al_Å": [2.627, 2.629, 2.631]}}}, "run_times": ["PBEsol relaxation, in the DFT code (128 atoms): 62 s on 32 vCPUs (AMD EPYC 9755).", "PBEsol relaxation and search for lower states of the perfect supercell, in the DFT code (128 atoms): 56 s on 32 vCPUs (AMD EPYC).", "PBEsol relaxation and search for lower states, in the DFT code (128 atoms): 94 s on 32 vCPUs (AMD EPYC).", "PBEsol relaxations and searches for lower states under strain of the perfect supercell, in the DFT code, 3 runs (128 atoms): 116 to 393 s each on 32 vCPUs (AMD EPYC).", "PBEsol relaxations and searches for lower states under strain, in the DFT code, 3 runs (128 atoms): 255 to 620 s each on 32 vCPUs (AMD EPYC).", "r²SCAN relaxation and search for lower states of the perfect supercell, in the DFT code (128 atoms): 123 s on 32 vCPUs (AMD EPYC).", "r²SCAN relaxation and search for lower states, in the DFT code (128 atoms): 330 s on 32 vCPUs (AMD EPYC 9755).", "RPBE relaxation and search for lower states of the perfect supercell, in the DFT code (128 atoms): 76 s on 32 vCPUs (AMD EPYC).", "RPBE relaxation and search for lower states, in the DFT code (128 atoms): 114 s on 32 vCPUs (Intel Xeon)."]}